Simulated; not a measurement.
{"property": "capture of carriers at a defect's level", "host": "α-Al₂O₃", "formula": "Al2O3", "space_group": "R-3c", "defect": "Li on a site of Al", "symbol": "Li_Al", "level": "(-1/-2)", "series": ["Capture at the levels of Li_Al in α-Al₂O₃", "Capture at the (-1/-2) level of Li_Al in α-Al₂O₃, alone and with a neighbouring defect", "Capture at the (-1/-2) level of defects on a site of Al in α-Al₂O₃", "Capture at the (-1/-2) level of Li on a cation's site, in several hosts"], "method": "Every value is calculated by DFT, and not measured, in our plane-wave PAW DFT code. Each is under its method's name: the screened hybrid HSE06; DD-r²SCAN, which is r²SCAN with a share of 1/ε∞ = 0.322 of unscreened exact exchange; the middle-range hybrid HISS; or plain r²SCAN, whose gap is too narrow. The cell has 190 sites, on r²SCAN's lattice, with one mean-value k-point and smooth cutoffs centred on 510 eV (HSE06 and HISS) and 540 eV (DD-r²SCAN and r²SCAN). Each charge's start came from a search of many sites, shapes and spins in r²SCAN and HSE06, on an earlier build. HSE06 relaxed those starts. To find two states that a downhill path joins, one charge's structure is then given the other charge and relaxed. Each method relaxed both states at those spins, and followed each along the line through the minima, with closed shells kept unpolarised. Lower electronic states were searched for at both minima's structures, and not at the other points. The points take a looser SCF tolerance than the default, which moved a test's energy by under 0.2 meV. Where the carrier leaves its orbital on the defect, the difference of the two curves is extended as a straight line. Levels have Kumagai and Oba's correction (Phys. Rev. B 89, 195205), and count from that method's own band edges. The ions beyond the cell are added, as a second vibration that a point charge displaces, to the relaxation energies, Huang–Rhys factors, light, barriers and cross-sections. Cross-sections follow Alkauskas, Yan and Van de Walle (Phys. Rev. B 90, 075202), on each method's anharmonic curves. All take HSE06's electron–phonon coupling with the bands within 26 meV of the edge, uncorrected for the cell's charge, and a point charge's Sommerfeld factor at HSE06's harmonic mean mass. That analysis is by our own code. There is no spin–orbit coupling, dispersion term, vibrational entropy or narrowing of the gap by vibrations.", "lab_check": {"result": "This kind missed most of the marks that were set before it was compared with measurements. Only its levels passed. The figures are HSE06's, mostly for Si, Ge and GaN, and no gate oxide or silicon nitride was checked.", "levels": "Passed in HSE06 and DD-r²SCAN, and missed in the other two. 55 of 57 were found, and missed by 0.13 eV on average (10% of the gap), and by up to 0.67. DD-r²SCAN's missed by 0.13, HISS's by 0.18 and r²SCAN's by 0.28. Differences within a host missed by 0.14 eV, which is 90% of their mean size, though those over 0.2 eV had the right sign in 93% of pairs. The only three in oxides (Ga₂O₃ and ZnO) were all about 0.4 eV too shallow (34 to 71% of their depth). HSE06's gaps of GaN and AlN are 8% too narrow, and the other hybrids' 5 to 16% too wide. Oxides' gaps may be further off.", "relaxation_energies": "Missed. 20 were too large by 0.17 eV on average (53% of the measured mean), as an offset and not a factor, and the other hybrids' were larger still. In GaN about 0.07 eV of that comes from how the measured ones are defined. Changes within a host were good to 28%, and those over 0.1 eV had the right sign in 96% of pairs. Ten phonon energies were 37% too low, largely as they leave out the ions beyond the cell.", "light": "Missed. All 16 energies were too low, by 0.45 eV on average (17%; DD-r²SCAN's missed by 12% and HISS's by 11%) and by up to 1.3 in ZnO, though changes over 0.2 eV within a host all had the right sign. Ten widths in GaN were within 11% on average, but their order was unreliable.", "cross_sections": "Missed badly. 30 of 44 got a value. The 16 that release under three times their relaxation energy were off by a median factor of 10, and by up to 10⁵. The other 14 were off by a median factor of about 6,000, and by up to 10¹⁰ or more, nearly all too low, as were all 7 at attractive centres.", "barriers": "Missed. The cross-sections' own had a value for only 11, which missed by 0.02 eV on average, or as much as their size. Of the 16 classical barriers on the curves, 8 were under 0.1 eV, and the rest were 0.12 to 2.3 eV. So a high barrier or a small cross-section here doesn't show that the real capture is slow."}, "known_error": "A random sample, of 69 levels of 25 defects, was repeated in HSE06 in a cell about twice as large, at one k-point. In gaps over 2 eV the levels moved by 0.3% of the gap on average, the relaxation energies by 1.5% of their mean and the barriers by 5% of theirs. In narrower gaps those were 1.3%, 7% and 27%, the last mostly in a few cases. Cross-sections typically moved under twofold, but at worst by over 10⁵ (in Ge). By the later, fuller set of those repeats, about one in nine distances between the minima, and one in seven Huang–Rhys factors, moved by 10% or more. Searching 26 crossings in all coordinates changed their barriers by about 20% of their mean, and lowered 5 by over 0.1 eV. In a small cell, VASP's HSE06 repeated 172 sums of the two relaxation energies to 0.3% of their mean in the wider gaps, and to 0.5% in the narrower. In one more it ended in another electronic state, and was 55% higher. A barrier that rests on an extended curve is rough. Searching 61 defects again, with three times the random moves, found a lower state at 7 of their 183 stable charges (4%).", "definitions": "Q is the mass-weighted distance along the straight line from the higher charge's minimum (x = 0) to the lower's (x = 1). A charge's relaxation energy is its energy at the other's structure above its own minimum. Its phonon energy is from the cell's curvature along Q about that minimum, and its Huang–Rhys factor counts the phonons in its relaxation. A barrier on the curves is the least classical energy at which the two states meet, with the carrier at its band's edge. Tunnelling or a crossing off the line can make a real activation energy far lower, and a repulsive centre's field adds to it. Marcus's is (released − λ)²/4λ, for the mean relaxation energy λ, where the two are within twofold. A capture is inverted if it releases more than the final charge's relaxation energy. Light's energies are vertical ones, between the level and that band's edge. They're given where they lie in the gap and both charges keep the carrier on the defect, and don't show that it glows. A width is at half height, for a Gaussian. It takes one vibration along the line for all those in the cell, and so is narrower than they would give wherever soft and stiff ones both take part. A cross-section is for direct capture by many phonons alone, into one final structure, and is the coefficient over √(3kT/m), with the density-of-states mass. It leaves out capture through excited or hydrogen-like states, other vibrations, Auger capture and light, so a real one can be far larger. The carrier is taken to be in its band, though many oxides trap holes by themselves. A host's atom between the sites, with an empty site beside it, has sometimes just swung aside by about 1 Å, with its bonds whole. A small v is a vacancy.", "notes_with_values_in_HSE06_unless_they_name_another_method": ["Some of these results are doubtful; see the notes after them."], "band_gap_eV": {"HSE06": 8.11, "DD-r²SCAN": 10.15, "HISS": 9.45, "r²SCAN": 7.15}, "level_above_valence_band_eV": {"HSE06": 1.46, "DD-r²SCAN": 2.53, "HISS": 1.98, "r²SCAN": 0.85}, "distance_between_the_minima_u½Å": {"HSE06": 1.51, "DD-r²SCAN": 1.64, "HISS": 1.64, "r²SCAN": 0.59}, "longest_move_of_an_atom_Å": {"HSE06": 0.16, "DD-r²SCAN": 0.18, "HISS": 0.18, "r²SCAN": 0.05}, "part_of_each_relaxation_energy_from_ions_beyond_the_cell_eV": 0.39, "states": [{"charge": -1, "net_spin_μB": 1, "structure_in_HSE06": "One Li lies on a 6-fold site of Al, with 5 O at 1.83 to 2.23 Å.", "relaxation_is_a_rough_one_from_an_extended_curve_in": "r²SCAN", "relaxation_energy_eV": {"HSE06": 1.01, "DD-r²SCAN": 1.55, "HISS": 1.52, "r²SCAN": 0.56}, "phonon_energy_meV": {"HSE06": 58, "DD-r²SCAN": 62, "HISS": 62, "r²SCAN": 64}, "Huang_Rhys_factor": {"HSE06": 14.0, "DD-r²SCAN": 22.0, "HISS": 22.0, "r²SCAN": 6.2}}, {"charge": -2, "net_spin_μB": 0, "structure_in_HSE06": "One Li lies on a 6-fold site of Al, with 6 O at 1.91 to 2.19 Å.", "relaxation_energy_eV": {"HSE06": 1.51, "DD-r²SCAN": 1.72, "HISS": 1.72, "r²SCAN": 0.61}, "phonon_energy_meV": {"HSE06": 66, "DD-r²SCAN": 66, "HISS": 67, "r²SCAN": 72}, "Huang_Rhys_factor": {"HSE06": 21.0, "DD-r²SCAN": 24.0, "HISS": 24.0, "r²SCAN": 6.6}}], "electron_capture": {"reaction": "Li_Al(-1) + e⁻ → Li_Al(-2)", "centre": "repulsive", "energy_released_eV": {"HSE06": 6.65, "DD-r²SCAN": 7.62, "HISS": 7.46, "r²SCAN": 6.3}, "barrier_on_the_curves_eV": {"HSE06": "over 2.5", "DD-r²SCAN": "over 2.5", "HISS": "over 2.5", "r²SCAN": "over 2.5"}, "Marcus's_barrier_eV": {"HSE06": "over 2.5", "DD-r²SCAN": "over 2.5", "HISS": "over 2.5", "r²SCAN": "over 2.5"}, "emitted_light_eV": {"HSE06": 5.14, "DD-r²SCAN": 5.9, "HISS": 5.74, "r²SCAN": 5.69}, "its_width_at_0_K_eV": {"HSE06": 0.81, "DD-r²SCAN": 0.84, "HISS": 0.84, "r²SCAN": 0.58}, "absorbed_light_that_frees_the_carrier_eV": {"HSE06": 7.67, "DD-r²SCAN": 9.17, "HISS": 8.98}, "doubts_on_the_cross_section": "In HSE06 the capture releases over three times its relaxation energy, where one vibration gives far too little, and other routes usually take over.", "direct_multiphonon_cross_section_at_300_K_cm²": {"HSE06": "under 1e-24", "DD-r²SCAN": "under 1e-24", "HISS": "under 1e-24", "r²SCAN": "under 1e-24"}, "in_HSE06": {"coupling_eV_per_u½Å": 0.012, "coupling_taken_at": "Li_Al(-1)", "Sommerfeld_factor_at_300_K": 0.011}}, "hole_capture": {"reaction": "Li_Al(-2) + h⁺ → Li_Al(-1)", "centre": "attractive", "energy_released_eV": {"HSE06": 1.46, "DD-r²SCAN": 2.53, "HISS": 1.98, "r²SCAN": 0.85}, "barrier_rests_on_an_extended_curve_in": "HSE06, DD-r²SCAN, HISS and r²SCAN", "barrier_on_the_curves_eV": {"HSE06": 0.03, "HISS": 0.03, "r²SCAN": 0.04}, "Marcus's_barrier_eV": {"HSE06": 0.01, "DD-r²SCAN": 0.12, "HISS": 0.02, "r²SCAN": 0.03}, "emitted_light_eV": {"HSE06": 0.45, "DD-r²SCAN": 0.98, "HISS": 0.46}, "its_width_at_0_K_eV": {"DD-r²SCAN": 0.7}, "absorbed_light_that_frees_the_carrier_eV": {"HSE06": 2.98, "DD-r²SCAN": 4.25, "HISS": 3.71, "r²SCAN": 1.46}, "doubts_on_the_cross_section": "A value over 2.0e-14 cm² passes what s-wave scattering allows at 300 K, so it only shows that the capture is very fast.", "direct_multiphonon_cross_section_at_300_K_cm²": {"HSE06": 1.8e-13, "DD-r²SCAN": 7.4e-15, "HISS": 1.8e-13, "r²SCAN": 3.6e-14}, "its_range_among_the_hybrids_in_decades": 1.4, "in_HSE06": {"coupling_eV_per_u½Å": 0.041, "coupling_taken_at": "Li_Al(-1)", "Sommerfeld_factor_at_300_K": 31.0, "coefficient_at_300_K_cm³_per_s": 1.4e-06, "cross_section_cm²": {"150 K": 3.4e-13, "450 K": 1.2e-13}, "its_activation_energy_near_300_K_eV": -0.02}}, "agreement_between_methods": {"the_level_lies": {"in the gap's lower half": "HSE06, DD-r²SCAN, HISS and r²SCAN"}, "the_lower_barrier_on_the_curves_is": {"the hole's": "HSE06, DD-r²SCAN, HISS and r²SCAN"}, "the_electron's_capture_is": {"inverted": "HSE06, DD-r²SCAN, HISS and r²SCAN"}, "the_hole's_capture_is": {"inverted": "HSE06, DD-r²SCAN, HISS and r²SCAN"}, "range_of_λ_among_the_hybrids_as_percent_of_its_mean": 25}, "atoms_in_HSE06": {"orbital_that_takes_the_carrier": "By Löwdin's projections at x = 0.5 and one k-point, which can make like atoms differ, it has 62% on O6 (mostly p) and 11% on O8 (mostly p), and 4% on the half of the atoms that is furthest from the defect.", "bonds_and_near_distances_that_change_most_Å_from_-1_to_-2": ["O6–Li1 2.416 → 2.186", "Al2–O7 1.928 → 2.072", "Al1–O6 2.011 → 1.875", "Al2–O6 1.919 → 1.793", "O9–Al3 1.878 → 1.980", "Al3–O6 1.872 → 1.785"], "columns": "atom | place at x = 0, in Å from the defect's middle | move to x = 1, in Å | moments at x = 0 and 1, in μB | Bader charges likewise", "nearest_atoms": ["Li1 | 0.00 0.00 0.00 | 0.02 -0.07 -0.10 | 0.00 0.00 | 0.89 0.89", "O1 | -0.75 1.54 0.63 | 0.01 -0.01 0.00 | 0.00 0.00 | -1.71 -1.71", "O2 | -0.95 -1.53 0.59 | -0.03 0.00 0.03 | 0.02 0.00 | -1.70 -1.71", "O3 | 1.79 -0.22 0.62 | 0.00 0.01 0.01 | 0.01 0.00 | -1.70 -1.71", "O4 | 0.77 1.21 -1.66 | 0.01 0.03 0.00 | 0.01 0.00 | -1.71 -1.71", "O5 | -1.46 -0.10 -1.68 | -0.04 0.03 0.01 | 0.02 0.00 | -1.70 -1.71", "O6 | 0.86 -1.45 -1.73 | -0.08 0.06 0.07 | 0.72 0.00 | -1.07 -1.71", "Al1 | -0.01 -0.01 -2.84 | 0.03 -0.06 0.08 | 0.01 0.00 | 2.59 2.59", "Al2 | 2.44 -1.41 -0.65 | -0.13 0.02 -0.08 | 0.01 0.00 | 2.59 2.59", "Al3 | -0.04 -2.91 -2.48 | 0.06 0.10 0.05 | 0.01 0.00 | 2.58 2.58", "O7 | 3.92 -1.46 0.59 | -0.01 -0.01 0.00 | 0.00 0.00 | -1.73 -1.72", "O8 | 1.48 -2.81 -3.72 | 0.01 -0.04 -0.06 | 0.11 0.00 | -1.65 -1.73", "O9 | -0.73 -4.10 -3.76 | 0.02 0.01 0.01 | 0.00 0.00 | -1.73 -1.73"]}, "curves_in_HSE06": {"columns": "x | Q in u½Å | the cell's energy in eV above its own minimum, of Li_Al(-1) | of Li_Al(-2). Brackets mark a point that the curve leaves out, as one charge's electrons are changing their state there or before it, and a dash one that wasn't obtained.", "points": ["-1.60 | -2.42 | 2.608 | 7.266", "-1.19 | -1.79 | 1.406 | 5.162", "-0.79 | -1.19 | 0.607 | 3.478", "-0.40 | -0.60 | 0.151 | 2.150", "0.00 | 0.00 | 0.000 | 1.120", "0.25 | 0.38 | 0.057 | 0.637", "0.50 | 0.76 | 0.217 | 0.286", "0.75 | 1.13 | 0.439 | 0.073", "1.00 | 1.51 | (0.619) | 0.000", "1.35 | 2.04 | (0.851) | 0.146", "1.70 | 2.58 | (1.350) | 0.609", "2.06 | 3.12 | – | 1.411", "2.42 | 3.66 | – | 2.613"]}, "host_crystal": {"primitive_cell_Å": ["-4.7596 0.0000 0.0000", "2.3798 -4.1219 0.0000", "-2.3798 1.3740 4.3321"], "supercell_matrix": [[-2, -3, -1], [0, 2, -1], [3, 0, -1]], "nearest_image_Å": 12.7, "means_over_directions_in_r²SCAN": {"optical_permittivity": 3.1, "static_permittivity": 10.1, "mean_longitudinal_optical_phonon_meV": 108}, "masses_of_one_band_and_valley_in_HSE06": {"electron": {"density_of_states": 0.38, "harmonic_mean": 0.38}, "hole": {"density_of_states": 2.1, "harmonic_mean": 0.9}}}, "notes_on_the_results": {"notes_with_values_in_HSE06_unless_they_name_another_method": ["In HSE06 and HISS the carrier changes its orbital on the defect between the minima. The curves keep to one orbital, so barriers beyond that change are less sure.", "In r²SCAN Li_Al(-1) has a partly filled level, so its values are less sure."]}, "run_times": ["HSE06 relaxation and search for lower electronic states in our DFT code, 3 runs (190 atoms): 18 to 21 s each on one H100.", "HSE06 in our DFT code: both charges' relaxations, the points of both curves, and the searches for lower electronic states (190 atoms): 150 s on one H100.", "HSE06 relaxation of the perfect supercell, and band edges in the primitive cell, in our DFT code (190 atoms): 22 s on one H200.", "HSE06 electron–phonon couplings with the band edges in our DFT code (190 atoms): 113 s on one H100.", "DD-r²SCAN in our DFT code: both charges' relaxations, the points of both curves, and the searches for lower electronic states (190 atoms): 260 s on one H100.", "DD-r²SCAN relaxation of the perfect supercell, and band edges in the primitive cell, in our DFT code (190 atoms): 14 s on one H200.", "HISS in our DFT code: both charges' relaxations, the points of both curves, and the searches for lower electronic states (190 atoms): 221 s on one H100.", "HISS relaxation of the perfect supercell, and band edges in the primitive cell, in our DFT code (190 atoms): 28 s on one H200.", "r²SCAN in our DFT code: both charges' relaxations, the points of both curves, and the searches for lower electronic states (190 atoms): 642 s on 32 vCPUs (AMD EPYC 9755).", "r²SCAN relaxation of the perfect supercell, and band edges in the primitive cell, in our DFT code (190 atoms): 12 s on 32 vCPUs (AMD EPYC)."]}